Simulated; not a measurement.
{"formula": "Ba2NiPt6Si", "space_group": "R-3m", "property": "Bader charges", "method": {"name": "r²SCAN, with Bader's analysis of the density", "program": "our DFT code", "known_error": "In our tests on over 100 crystals, our DFT code's and VASP's mean charges of an element differed by 0.01 e in the median, and by about 0.3 e at most, in perchlorates, where our DFT code's match a calculation with all the electrons."}, "notes": ["A Bader charge is not an oxidation state: in a salt it's usually smaller, and in an alloy it also counts how the atoms share the space.", "Our own script averages the atoms' charges, and gives any maximum of the density on a bond between two like atoms of a non-metal or metalloid to those atoms.", "Electrons between the atoms, as in an electride, count as an atom's unless the density has a maximum there.", "The values leave out spin–orbit coupling."], "structure": {"cell": {"a": 6.824, "c": 15.294}, "sites": [["Ba", "6c", 0, 0, 0.1958], ["Ni", "3a", 0, 0, 0], ["Pt", "18h", 0.1323, 0.8677, 0.6224], ["Si", "3b", 0, 0, 0.5]], "relaxed_in": "r²SCAN", "starting_structure": "a calculated one from the Alexandria database"}, "values": {"mean_charges_e": {"Ba": 1.36, "Ni": 0.11, "Pt": -0.69, "Si": 1.3}, "mean_basin_volumes_Å3": {"Ba": 24.4, "Ni": 11.5, "Pt": 22.4, "Si": 10.5}}, "ground_state": {"method": "r²SCAN", "program": "our DFT code", "energy_above_hull_meV_per_atom": 66, "magnetic_order": "none"}, "run_times": {"this_property": ["Our DFT code, r²SCAN single point with Bader charges (10 atoms, 8×8×8 k-mesh): 58 s on 4 vCPUs (Intel Xeon)."]}}